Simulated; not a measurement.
{"material": "amorphous SiO₂/largely crystalline HfO₂ with an oxide layer of 50% Gd and 50% Ho", "family": "dipole layers between amorphous silica and largely crystalline hafnia", "design": {"dopant": "Ho", "codopant": "Gd", "share": 50}, "added_cations_1e14_per_cm2": {"Gd": 3.63, "Ho": 3.63}, "method": "Learned potentials made this structure. NEP89 quenched the two films, and PET-MAD relaxed them, and then, with every mass set to 25 u, melted the middle of the stack at 5000 K, held it at 3200 K for 4.5 ps, cooled it to 1400 K in 9 ps and then to 100 K, and relaxed it. r²SCAN in VASP at 420 eV (PAW, Γ point, dipole correction) then relaxed it for up to 12 steps, towards 0.12 eV/Å. Atoms tagged 0 stayed where the potentials put them, and those tagged 2 moved as one body. A threshold shift is the vacuum step of a blank, which is the same stack with a layer of HfO₂, less this stack's. The learned potential is poor for open 4f shells, so it melted Y in place of Gd, and only the DFT relaxation tells the two apart. There Gd is trivalent, with its 4f electrons held in the core, so their levels are left out of the gap. The learned potential is poor for open 4f shells, so it melted Y in place of Ho, and only the DFT relaxation tells the two apart. There Ho is trivalent, with its 4f electrons held in the core, so their levels are left out of the gap. Our DFT code has no PAW file of Eu, Gd or Yb with 4f in the core, so VASP calculated these cells. The undoped ones are our DFT code's.", "check_against_measurements": "This method missed its check: for six elements, differences between mean shifts were 0.32 V off, where 0.25 was allowed and predicting no change gives 0.44. That supports a large change's direction, and not its size. The other quantities are unchecked. Measured with Gd alone, in other stacks: about −0.35 V from a cap of unknown dose, though +0.11 V without the gate's silicon overlayer (Caraveo-Frescas et al., Applied Physics Letters, 2012). No measured shift was compared for Ho.", "limits": "There is no silicon channel, gate metal or fixed charge, and the layer was put at the interface by hand. The potentials have no explicit long-range electrostatics. PET-MAD's energies favour large dipoles more than r²SCAN's do, so it probably exaggerates differences between layers. The slab's free faces can set its gap. The melt's height is fixed by an assumed volume for each oxide, which the added thickness mostly repeats.", "note": "This is one small glass. Its step scatters from glass to glass by 0.6 to 1.2 V, depending on the layer, so only the mean of many is a prediction. A state's shares are of its weight inside VASP's PAW spheres, and another division would give other shares.", "caution": "Some of these results are doubtful; see the notes after them.", "zero_of_the_shifts": "The blank only adds HfO₂ to HfO₂, which should shift nothing, yet its vacuum step lies 0.26 ± 0.05 V from that of the stack with no layer, for an unknown cause. So the zero of these shifts is unsure by about that much, and those from the blank were mostly more negative than the measured ones.", "threshold_shift_of_all_cells_V": {"mean": -0.358, "standard_error": 0.07, "cells": 127, "mean_from_the_stack_with_no_layer": -0.099}, "r2SCAN": {"vacuum_step_hafnia_less_silica_eV": -2.248, "slab_gap_eV": 3.855, "highest_filled_state_shares": {"Si": 0.0, "O": 0.9, "Hf": 0.0, "Gd": 0.0, "Ho": 0.09}, "lowest_empty_state_shares": {"Si": 0.0, "O": 0.14, "Hf": 0.84, "Gd": 0.01, "Ho": 0.01}, "threshold_shift_V": -0.154, "largest_force_left_eV_per_angstrom": 0.155, "dopants": {"Gd": {"effective_coordination_number": 6.08, "oxygen_bond_angstrom": 2.311, "share_of_its_oxygens_on_Si": 0.29, "share_of_its_oxygens_on_Hf": 0.76}, "Ho": {"effective_coordination_number": 5.52, "oxygen_bond_angstrom": 2.255, "share_of_its_oxygens_on_Si": 0.43, "share_of_its_oxygens_on_Hf": 0.74}}, "Si_O_Si_bridges": 41, "oxygens_on_one_Si": 14, "O_O_bonds": 0}, "structure_from_the_learned_potentials": {"cell_angstrom": [10.5, 10.5, 29.0], "elements": "Si O O O O O Si Si Si O O Si O O O O Si O Si O O Si Si O O O Si O O Si O O Si Si O Si O Si O O Si Si Si O O O O O Si O O O O O O O O O Si O O O Si O Si O Si O O O Si O Hf Hf Hf O O O O O O O O O O O O Hf Hf Hf O O Hf Hf Hf O Hf Hf O Hf Hf O O O O O Hf O O O Hf Hf O Hf O O O Hf O Hf O O O O O O O O Hf O O O O O O Hf Hf Hf O Hf O O O O O Gd O O O O O O Gd O O Ho Gd O O Ho Gd O Ho Ho", "tags": "11100010111010010101100000010100011110001100100101010010101101101001010122221122211221111112112221212121112211112111221221111222221221212221112211111111111111111111", "positions_angstrom": [[1.881, 4.761, 13.493], [8.906, 5.032, 9.786], [4.404, 10.079, 9.673], [1.648, 9.165, 5.558], [3.771, 7.743, 5.18], [7.476, 1.032, 5.821], [4.22, 9.719, 13.456], [8.667, 5.42, 8.234], [7.026, 7.035, 12.861], [0.654, 0.052, 12.747], [6.537, 3.956, 10.575], [5.131, 8.196, 5.967], [2.48, 6.84, 16.314], [7.151, 5.95, 8.115], [3.136, 3.356, 7.124], [7.371, 8.603, 12.568], [9.757, 3.975, 6.212], [7.913, 6.502, 14.088], [4.71, 3.02, 7.096], [5.649, 2.194, 14.925], [2.041, 4.164, 9.397], [0.182, 9.459, 6.174], [2.316, 7.725, 5.877], [6.136, 0.165, 7.844], [9.752, 8.157, 5.837], [8.655, 4.036, 7.401], [6.038, 0.501, 6.284], [1.888, 9.369, 10.717], [9.465, 2.635, 5.407], [2.424, 3.637, 10.917], [4.958, 1.707, 6.158], [1.26, 6.576, 5.457], [10.224, 6.617, 6.022], [3.492, 9.08, 10.556], [8.181, 1.948, 17.927], [5.41, 2.869, 10.206], [0.771, 8.675, 15.251], [5.891, 5.716, 7.126], [1.317, 1.88, 8.425], [0.708, 3.971, 6.929], [5.966, 0.071, 9.484], [7.881, 4.766, 11.043], [0.189, 0.71, 8.584], [9.818, 6.382, 7.593], [9.614, 8.999, 11.276], [0.458, 9.828, 7.75], [9.933, 0.17, 5.458], [6.04, 1.397, 10.441], [9.016, 1.282, 6.175], [2.395, 4.914, 11.969], [6.062, 6.858, 5.952], [10.466, 0.555, 10.17], [9.345, 1.273, 7.795], [4.539, 5.926, 8.017], [3.593, 7.622, 9.854], [2.402, 7.455, 7.487], [3.988, 3.122, 10.945], [9.585, 5.311, 5.284], [0.456, 9.915, 11.25], [5.608, 9.896, 14.208], [4.741, 8.423, 7.538], [4.197, 9.09, 11.994], [1.179, 7.077, 15.355], [5.104, 2.772, 8.64], [8.097, 9.637, 11.572], [5.697, 9.625, 5.461], [1.774, 3.389, 7.994], [1.358, 2.606, 11.497], [5.662, 4.224, 6.526], [7.417, 6.233, 11.501], [3.788, 7.325, 8.294], [7.19, 9.714, 10.179], [4.423, 4.517, 23.38], [7.923, 9.77, 23.398], [6.173, 1.853, 22.283], [7.923, 0.738, 22.006], [9.676, 7.428, 20.235], [9.243, 0.189, 15.825], [6.175, 8.475, 23.767], [4.424, 3.264, 21.795], [7.927, 8.519, 21.813], [6.723, 10.203, 16.583], [4.307, 7.969, 18.185], [6.171, 5.664, 23.812], [6.17, 0.419, 23.819], [3.84, 2.726, 17.232], [6.434, 9.63, 19.891], [9.819, 5.793, 17.901], [4.376, 9.152, 19.786], [3.818, 2.296, 15.287], [0.513, 7.582, 17.995], [4.423, 0.737, 21.998], [5.893, 6.233, 18.163], [7.896, 8.135, 19.728], [4.422, 9.771, 23.395], [0.923, 0.738, 21.999], [0.923, 4.519, 23.385], [7.996, 3.173, 19.578], [4.425, 8.517, 21.811], [1.688, 10.449, 14.536], [7.922, 4.517, 23.383], [1.76, 6.369, 13.981], [2.673, 0.421, 23.816], [4.761, 0.16, 18.316], [6.148, 7.095, 20.06], [0.736, 10.196, 17.743], [2.675, 7.107, 22.292], [9.67, 3.225, 23.758], [1.242, 5.095, 18.612], [8.004, 6.839, 18.055], [2.573, 6.567, 18.346], [9.888, 9.181, 16.882], [9.676, 8.478, 23.768], [6.851, 0.422, 18.403], [0.715, 2.415, 17.919], [2.581, 2.458, 19.965], [7.924, 5.993, 22.0], [9.672, 1.856, 22.287], [9.438, 4.585, 19.499], [9.674, 7.108, 22.293], [2.675, 5.666, 23.813], [4.1, 5.337, 18.641], [9.698, 2.086, 20.213], [6.316, 1.975, 19.984], [2.597, 7.504, 20.114], [2.674, 3.226, 23.751], [0.918, 3.265, 21.801], [9.674, 0.42, 23.82], [2.673, 1.854, 22.281], [7.922, 3.265, 21.798], [2.666, 10.141, 19.803], [9.673, 5.666, 23.813], [0.925, 5.99, 21.999], [8.815, 2.528, 14.663], [0.923, 8.516, 21.811], [9.811, 2.148, 16.427], [0.923, 9.772, 23.394], [6.174, 7.108, 22.291], [6.172, 3.223, 23.752], [0.731, 3.363, 19.659], [0.981, 1.644, 15.182], [6.56, 4.4, 18.743], [4.424, 5.99, 21.994], [2.673, 8.478, 23.765], [3.181, 0.368, 16.044], [7.303, 0.766, 14.546], [10.296, 6.388, 15.829], [0.466, 4.084, 13.748], [5.48, 6.776, 16.29], [5.464, 6.824, 13.161], [8.658, 9.575, 18.52], [9.39, 4.19, 16.716], [2.52, 1.041, 18.072], [3.34, 0.629, 13.526], [3.391, 8.698, 14.464], [4.57, 3.315, 19.31], [10.047, 2.243, 12.605], [8.281, 0.537, 12.423], [3.124, 4.161, 14.43], [9.029, 4.804, 14.526], [0.816, 8.991, 19.728], [8.654, 3.968, 12.222], [4.158, 6.362, 14.639], [4.813, 9.262, 16.334]]}, "structure_after_r2SCAN": {"cell_angstrom": [10.5, 10.5, 29.0], "elements": "Si O O O O O Si Si Si O O Si O O O O Si O Si O O Si Si O O O Si O O Si O O Si Si O Si O Si O O Si Si Si O O O O O Si O O O O O O O O O Si O O O Si O Si O Si O O O Si O Hf Hf Hf O O O O O O O O O O O O Hf Hf Hf O O Hf Hf Hf O Hf Hf O Hf Hf O O O O O Hf O O O Hf Hf O Hf O O O Hf O Hf O O O O O O O O Hf O O O O O O Hf Hf Hf O Hf O O O O O Gd O O O O O O Gd O O Ho Gd O O Ho Gd O Ho Ho", "tags": "11100010111010010101100000010100011110001100100101010010101101101001010122221122211221111112112221212121112211112111221221111222221221212221112211111111111111111111", "positions_angstrom": [[1.776, 4.688, 13.449], [8.896, 5.036, 9.787], [4.312, 10.096, 9.598], [1.648, 9.165, 5.558], [3.771, 7.743, 5.18], [7.476, 1.032, 5.821], [4.059, 9.702, 13.396], [8.667, 5.42, 8.234], [6.929, 6.993, 12.847], [0.584, -0.091, 12.7], [6.529, 3.915, 10.571], [5.131, 8.196, 5.967], [2.323, 6.817, 16.223], [7.151, 5.95, 8.115], [3.136, 3.356, 7.124], [7.344, 8.562, 12.598], [9.757, 3.975, 6.212], [7.754, 6.4, 14.089], [4.71, 3.02, 7.096], [5.518, 2.088, 14.901], [2.034, 4.154, 9.4], [0.182, 9.459, 6.174], [2.316, 7.725, 5.877], [6.136, 0.165, 7.844], [9.752, 8.157, 5.837], [8.655, 4.036, 7.401], [6.038, 0.501, 6.284], [1.809, 9.318, 10.622], [9.465, 2.635, 5.407], [2.414, 3.597, 10.904], [4.958, 1.707, 6.158], [1.26, 6.576, 5.457], [10.224, 6.617, 6.022], [3.419, 9.082, 10.488], [7.979, 1.834, 17.796], [5.394, 2.842, 10.204], [0.557, 8.582, 15.143], [5.891, 5.716, 7.126], [1.317, 1.88, 8.425], [0.708, 3.971, 6.929], [5.898, 0.039, 9.461], [7.853, 4.757, 11.022], [0.189, 0.71, 8.584], [9.818, 6.382, 7.593], [9.531, 8.925, 11.166], [0.458, 9.828, 7.75], [9.933, 0.17, 5.458], [5.988, 1.352, 10.439], [9.016, 1.282, 6.175], [2.328, 4.875, 11.944], [6.062, 6.858, 5.952], [10.423, 0.541, 10.166], [9.345, 1.273, 7.795], [4.539, 5.926, 8.017], [3.589, 7.606, 9.853], [2.402, 7.455, 7.487], [3.982, 3.109, 10.955], [9.585, 5.311, 5.284], [0.381, 9.834, 11.186], [5.43, 9.818, 14.182], [4.741, 8.423, 7.538], [4.115, 9.131, 11.922], [1.01, 7.0, 15.269], [5.104, 2.772, 8.64], [8.024, 9.556, 11.517], [5.697, 9.625, 5.461], [1.774, 3.389, 7.994], [1.363, 2.546, 11.481], [5.662, 4.224, 6.526], [7.361, 6.217, 11.483], [3.788, 7.325, 8.294], [7.07, 9.619, 10.166], [4.214, 4.421, 23.22], [7.714, 9.674, 23.238], [5.964, 1.757, 22.124], [7.714, 0.642, 21.846], [9.463, 7.288, 20.091], [9.048, 0.112, 15.708], [5.965, 8.379, 23.608], [4.215, 3.168, 21.636], [7.718, 8.423, 21.653], [6.612, 9.955, 16.54], [4.127, 7.868, 18.066], [5.962, 5.568, 23.653], [5.96, 0.323, 23.66], [3.671, 2.657, 17.131], [6.244, 9.497, 19.754], [9.625, 5.706, 17.781], [4.181, 9.058, 19.648], [3.688, 2.22, 15.19], [0.288, 7.516, 17.837], [4.214, 0.641, 21.838], [5.69, 6.123, 18.03], [7.7, 8.012, 19.583], [4.213, 9.675, 23.235], [0.713, 0.642, 21.839], [0.714, 4.423, 23.226], [7.791, 3.072, 19.423], [4.216, 8.421, 21.652], [1.539, 10.344, 14.511], [7.712, 4.421, 23.224], [1.617, 6.299, 13.905], [2.464, 0.325, 23.656], [4.604, 0.053, 18.189], [5.947, 6.981, 19.922], [0.529, 10.133, 17.532], [2.465, 7.011, 22.133], [9.46, 3.129, 23.599], [1.03, 5.041, 18.504], [7.792, 6.743, 17.919], [2.389, 6.481, 18.225], [9.657, 9.093, 16.752], [9.467, 8.382, 23.609], [6.672, 0.301, 18.297], [0.513, 2.353, 17.808], [2.378, 2.396, 19.846], [7.714, 5.897, 21.84], [9.463, 1.76, 22.128], [9.227, 4.477, 19.35], [9.465, 7.012, 22.134], [2.466, 5.57, 23.653], [3.896, 5.244, 18.531], [9.491, 2.0, 20.071], [6.12, 1.881, 19.854], [2.39, 7.416, 19.976], [2.465, 3.13, 23.591], [0.709, 3.169, 21.642], [9.465, 0.324, 23.66], [2.464, 1.758, 22.122], [7.713, 3.169, 21.638], [2.479, 10.047, 19.672], [9.464, 5.57, 23.654], [0.715, 5.894, 21.84], [8.675, 2.46, 14.568], [0.714, 8.42, 21.652], [9.622, 2.056, 16.326], [0.714, 9.676, 23.234], [5.964, 7.012, 22.132], [5.963, 3.127, 23.593], [0.521, 3.297, 19.525], [0.805, 1.54, 15.108], [6.355, 4.294, 18.598], [4.215, 5.894, 21.835], [2.464, 8.382, 23.606], [3.055, 0.282, 15.948], [7.183, 0.652, 14.423], [10.164, 6.237, 15.728], [0.383, 3.983, 13.729], [5.266, 6.654, 16.168], [5.349, 6.829, 13.077], [8.549, 9.477, 18.474], [9.194, 4.092, 16.618], [2.325, 0.967, 17.952], [3.187, 0.612, 13.493], [3.194, 8.652, 14.349], [4.374, 3.231, 19.172], [9.992, 2.154, 12.542], [8.226, 0.466, 12.335], [3.035, 4.109, 14.378], [8.918, 4.705, 14.433], [0.558, 8.955, 19.57], [8.628, 3.958, 12.197], [3.995, 6.34, 14.494], [4.646, 9.177, 16.253]]}, "notes_on_the_results": {"known_limit": "Where our DFT code holds a lanthanide's 4f shell in the core, it uses pslibrary's PAW files with an added f projector. That projector was set by agreement with VASP, so a repeat in VASP isn't wholly independent. "}, "run_times": ["melt and quench of 2 cells with the learned potential PET-MAD, 64 runs (164 atoms): 2,110 to 5,670 s each on 4 vCPUs (AMD EPYC, Intel Xeon).", "r²SCAN relaxation in VASP, 128 runs (164 atoms): 1,532 to 10,243 s each on 16 vCPUs (AMD EPYC, Intel Xeon).", "HSE06 single point in VASP, 4 runs (164 atoms): 1,679 to 2,540 s each on 16 vCPUs (AMD EPYC, Intel Xeon)."]}